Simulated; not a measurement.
{"formula": "BaLaAu2Zn2", "space_group": "P-3m1", "property": "optical response and colour of a metal", "method": {"name": "r²SCAN", "program": "dft", "known_error": "In our tests on 21 metals, its reflectance near 633 nm missed the measured one by 4 percentage points in the median, but by 19 to 28 in copper, TiN and AuAl₂, and in an earlier test by 38 in VN."}, "notes": ["The spectrum is that of independent particles, without local fields or spin–orbit coupling. The free electrons' damping isn't calculated, but taken as 0.1 eV. The transitions between bands are smeared by 0.1 eV, and their lifetimes, which would smooth peaks and dips, are left out.", "A reflectance is a flat surface's at normal incidence, and the colour is that of its mirror reflection in daylight. They and ε are means over polarisations. The film is free-standing and has that mean ε, and the sunlight is AM1.5G. The sphere is far smaller than the wavelength, and a value for a range is a mean over photon energy.", "r²SCAN puts the filled d bands of Au too high, so any transitions from them begin too low, in a true metal by some tenths of an eV. r²SCAN misplaces the f levels of La, so the transitions from or to them are unreliable.", "The lowest plasmon is taken as the first energy at which ε₁ rises through zero with an ε₂ under 2, or under 5 if that zero is sharp. The strongest peak of energy loss can lie far higher. Over 8 eV ε₁ often grazes zero, so the plasmon can be many eV wide, and another zero could have counted. Its energy hasn't been tested against measurement."], "structure": {"cell": {"a": 4.618, "c": 8.345}, "sites": [["Ba", "1a", 0, 0, 0], ["La", "1b", 0, 0, 0.5], ["Au", "2d", "1/3", "2/3", 0.2833], ["Zn", "2d", "1/3", "2/3", 0.7207]], "relaxed_in": "r²SCAN", "starting_structure": "a calculated one from the Alexandria database"}, "values": {"unscreened_plasma_energy_of_free_electrons_eV": 4.17, "least_unscreened_plasma_energy_over_polarisations_eV": 2.71, "polarisation_of_plasmon_and_onset": "across c", "lowest_plasmon_eV": 10.58, "interband_onset_eV": null, "reflectance_percent": {"450 nm": 57, "550 nm": 61, "633 nm": 73, "650 nm": 72}, "permittivity_at_633_nm": {"ε1": -13, "ε2": 10}, "interband_ε2": {"0.5 eV": 68, "0.75 eV": 58, "1 eV": 45, "1.25 eV": 23, "1.5 eV": 16, "2 eV": 8.6, "3 eV": 4.2, "5 eV": 7.9}, "plasmonic_quality_−ε1/ε2_at_633_nm": 1.3, "colour_CIELAB": {"L*": 83, "a*": 7, "b*": 7, "C*": 10}, "sunlight_absorbed_by_an_opaque_piece_percent": 32, "daylight_through_a_10_nm_film_percent": 44, "width_of_hyperbolic_range_eV": 0.0, "absorption_of_a_small_sphere_in_water_um2_per_um3": {"400 to 700 nm": 35, "700 to 1350 nm": 4.8}, "mean_interband_ε2_from_800_to_2500_nm": 40}, "ground_state": {"method": "r²SCAN", "program": "dft", "energy_above_hull_meV_per_atom": 1, "magnetic_order": "none"}, "notes_on_the_results": {"notes": ["The free electrons' plasma energy is 4.17 eV (4.7 across c and 2.7 along c). The plasmon is given for light polarised across c, where the crystal conducts best. That polarisation's ε₁ first rises through zero at 3.89 eV, but with an ε₂ of 3.2 that is too damped to count as a plasmon. With such a loss a zero counts only if its width is under a fifth of its energy, and this one's width is 1.42 eV. The lowest zero that is sharp, or has little loss, is the plasmon at 10.58 eV. By axis, the lowest plasmons are: none under 8 eV (a zero at 3.89 eV is too damped) across c and 6.03 eV (a zero at 3.24 eV is too damped) along c.", "Up to 8 eV, the mean ε₂ of the transitions between bands has a local peak of 8.3 at 5.1 eV. For light polarised across c, the ε₂ of the transitions between bands is already over 1 at 0.3 eV, the lowest energy that is looked at, so no onset is given. A clear window, in which it stays under 1 just above the plasmon, is looked for only where the plasmon lies under 5 eV.", "At 633 nm, by axis, ε is −15 + 9.9i across c and −8.1 + 10i along c. Depending on the polarisation, it reflects 77% across c and 63% along c, a contrast of 14 points.", "Between 0.5 and 5 eV, a small sphere of it in water absorbs with its most prominent peak at 3.10 eV, where its cross-section for each volume is 85 μm² per μm³ and ε is −3.2 + 3.2i for the polarisation that absorbs most. The sphere's plasmon needs ε₁ near −3.5 and a small ε₂.", "From 6.04 eV to 7.32 eV, ε₁ is negative for one polarisation and positive for another, and that is the widest of several such stretches. But to count as hyperbolic it has to be larger in size than ε₂ in both, and no such range is 0.05 eV wide. Within that stretch it comes nearest at 7.08 eV, where ε is −1.0 + 2.7i across c and 1.3 + 3.8i along c."]}, "run_times": {"this_property": ["r²SCAN single point with independent-particle optics (6 atoms, 450 k-points, 60 empty bands): 8.8 min on 4 vCPUs (AMD EPYC)."]}}